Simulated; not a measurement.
{"film": "amorphous In–Ga–Zn oxide (In:Ga:Zn = 3:1:1)", "defect": "one added H", "series": "Added H atoms in amorphous In–Ga–Zn oxide (In:Ga:Zn = 3:1:1), from site to site", "method": "Plane-wave PAW DFT in our DFT code, at the one k-point (¼, ¼, ¼) and at the film's own fixed lattice. r²SCAN found the structures, with the middle of a smooth cutoff at 330 eV in the searches and then at 540 eV. HSE06, DD-PBE0 and HISS are single points at those structures, at 510 eV. DD-PBE0 has 1/ε∞ = 0.26 of exact exchange, by the film's calculated ε∞, and HISS is a double range-separated hybrid. An even number of electrons was relaxed without spin, and then tested for a lower magnetic state in r²SCAN, but in the hybrids only at saddles with a narrow gap. \"HSE06, relaxed\" is no single point, but has each structure converged again in HSE06. At each charge DFT relaxed starting structures about the site, and for a full shell that stayed there a learned potential proposed more. The lowest form at the site was taken, which needn't be the lowest in the cell. Where hops were searched, it then settled, step by step, into any lower minimum that it reaches with its electrons kept, either over less than 0.2 eV or, if that minimum is no hop away, by a way no higher than its lowest hop. Values are for the settled form unless they say otherwise. H was searched throughout one sphere, of radius 3.5 Å about an O, so its forms lie at different places. At +1 it's a hydroxyl. At −1 it was searched as H⁻ on metal, and separately as a hydroxyl beside two electrons that metals trap within 4.2 Å of the H, and a level takes the lower of those in each method unless it says otherwise. That second search mostly began by drawing two metals together as the O between them made way. It had no learned potential, hops or settling, so how fast its form arises is unknown, and charge 0 wasn't started from it. A hop moves an O or H by over 1.5 Å to another site, or changes what an H is bonded to. It keeps any trapped electrons at every minimum and saddle on its way, and in r²SCAN has a barrier back of at least 0.15 eV. Its barrier is r²SCAN's highest saddle over the start, with no zero-point energy or correction for images. Where it has several, those within 0.1 eV of that one were tested too, and some lower ones, as where its prefactor is large. Its rate adds the waiting time over any of them that lengthens the wait by a quarter or more in some method. An untested one may still be the slowest. A rate is along that one way, and counts no time in any minimum but the start. A hop's end may fall further. A single hop may be undone, so these aren't the activation energies of diffusion. Climbing-image nudged elastic bands (NEBs) ran towards the likeliest neighbouring minima. A saddle was sought at each hump, and any that converged was relaxed down both sides, until saddles, or NEBs with no hump, joined the two ends, or a few rounds had run. The lowest hops found are given, with each sort of end in turn. Rates are from harmonic transition-state theory with quantum modes and no thermal expansion, times Skodje and Truhlar's tunnelling factor for a parabolic barrier. A prefactor is one saddle's rate divided by exp(−barrier/kT), so it includes the zero-point energy, which the barrier leaves out. Every method's rate has r²SCAN's prefactor, in which any other mode within 15 cm⁻¹ of zero counts as 15. The modes are the whole cell's, at the lower cutoff. Structures and charges are r²SCAN's. In, Ga and Zn count as bonded to O within 2.65, 2.35 and 2.5 Å, and to H within 2.45, 2.2 and 2.25. A bond to O is broken or made if it passes that by 0.15 Å on both sides. Coordinates are in Å from the O, the vacant site, the H or the middle of two H.", "film's_making": "The film is modelled by 8 cubic, periodic and stoichiometric cells of 168 atoms, with no surface and no hydrogen of their own. A learned potential cooled each from a melt, at 10 K/ps from 1,900 to 700 K, at no pressure. r²SCAN relaxed the cells to zero pressure, though a cube keeps a shear stress of about 1 GPa, and aged them: it put a vacancy (neutral, and +2) or a proton at each O, or a hydride beside each metal atom, relaxed, undid that and relaxed again, and kept any form that was over 0.04 eV lower with no O–O or metal–metal bond. A wider search can still find lower ones. A sputtered or ALD film isn't made so, and its structure may differ.", "known_errors": "At 34 sites r²SCAN's search was repeated with twice the effort and another seed. Of their 50 lowest barriers, 37 stayed within 0.05 eV. The rest moved by a median of 24%, and three several-fold, mostly as the defect began in another form. At the full cutoff and with opposite finite differences, 12 hops' r²SCAN prefactors moved by 0.08 of a decade (root mean square; 20%), but the harmonic approximation itself wasn't tested. Converged again in cells eight times as large, in r²SCAN at the lower cutoff, 61 barriers moved by 0.10 eV (root mean square; 12% of their mean), and most where the defect rearranges the film widely. Nine more had saddles whose filled level lay over r²SCAN's conduction edge or within 0.3 eV of it, and at least four of those ionised. Even with their electrons kept at the defect, the nine fell by 25% on average (17% in HSE06 at those structures), and two by over 75%. At the same structures, 31 r²SCAN barriers differed in VASP by 0.05 eV (root mean square; 6%). Against the RPA at the same structures, 36 barriers of defects with H were on average 12% lower in r²SCAN, and 7 to 8% in HSE06 and DD-PBE0, while HISS's scattered by 12%. For 24 of bare vacancies, the root mean square difference was 5% in HSE06 and DD-PBE0, 10% in r²SCAN and 14% in HISS. ", "lab_check": "We found no measurement of single hops in a film, or of H⁻'s, so only H⁺'s long-range diffusion was tested. For H⁺ in crystalline In₂O₃, HSE06's diffusivity at 450 °C was 6 times the measured one, within our bar of 30 times, but its activation energy was 44% (0.21 eV) too high, which misses our bar of 25%. In amorphous InGaZnO₄, HSE06's diffusivity (a geometric mean of eight cells) was off from four measured ones by a factor of 12 (from the logarithms' root mean square), within the bar of 30, being about 12 times too low at 100 °C and 19 times too high at 400. Its activation energy was 54% (0.44 eV) over the slope through those four, which misses the bar of 25%, and the other methods' were 46 to 68% over. The search was widened after the first comparison, in which HSE06 had a factor of 14 and 61%. The four are from one study, by way of a later paper's figure, of films rich in H whose ratio we took to be 1:1:1, and don't lie on one line: deuterium's slope up to 200 °C is 0.89 eV, and H's from 300 °C is 1.29. In crystalline ZnO, where we set no bar as measured slopes disagree, HSE06's diffusivity at 300 °C was about 85 times two measured ones, which traps may lower. Models of films' anneals and transistors' drift that were built on like calculations have missed their tests against measurements.", "cell": {"atoms": "In42 Ga14 Zn14 O98", "side_Å": 13.04, "film's_density_g/cm³": 6.27}, "site": "cell 6, site 71, an O that was chosen at random, apart from its cell's others", "charges": [{"charge": "+1", "start": {"hydrogen_is": "a hydroxyl", "hydrogen": [{"nearest_O_Å": 1.023, "next_O_Å": 1.45, "between_those_O_Å": 2.47, "nearest_O's_metals": "Ga at 1.88 Å (4 O), Zn at 2.15 Å (5 O), In at 2.32 Å (6 O)", "Bader_charge_e": 0.63}]}, "search": "16 relaxations at neighbouring places, 25 NEBs and 25 saddles", "hops": [{"hop": "the proton moves to another O", "saddles_on_the_way": 2, "at_the_highest": "H turns on its O", "H_moves_Å": [3.82], "film's_change": {"furthest_move": "O by 0.65 Å", "move_over_0.5_Å": "1 O", "bonds_broken": "1 In–O", "bonds_made": "1 In–O"}, "saddle": {"its_unstable_mode_moves_most": "H", "hydrogen": [{"nearest_O_Å": 0.971, "next_O_Å": 2.28, "between_those_O_Å": 2.92, "nearest_O's_metals": "In at 2.20 Å (6 O), In at 2.26 Å (6 O), In at 2.39 Å (5 O)", "Bader_charge_e": 0.56}], "atoms_within_3.5_Å_of_the_moving_H_xyz": "H 0.00 0.00 0.00; O -0.01 0.09 -0.97; Zn -1.48 -1.42 0.38; O -1.86 0.36 1.28; In 1.96 1.03 -1.26; O -0.02 -2.50 1.20; In 0.24 2.31 1.58; In 0.27 -1.71 -2.30; O 1.46 0.10 2.48; O 2.80 -0.65 0.18; In -1.41 1.87 -1.75; O 1.97 2.12 0.53; O -1.70 -2.18 -1.49; O -2.92 0.44 -1.34; O -0.86 3.15 -0.02; O 0.58 2.32 -2.36; In 2.12 -1.88 1.92; O 2.18 -0.64 -2.61", "imaginary_wavenumber_cm⁻¹": 169}, "end": {"hydrogen_is": "a hydroxyl", "hydrogen": [{"nearest_O_Å": 0.988, "next_O_Å": 1.86, "between_those_O_Å": 2.72, "nearest_O's_metals": "Zn at 2.04 Å (5 O), In at 2.20 Å (6 O), In at 2.23 Å (6 O)", "Bader_charge_e": 0.6}]}, "end_over_the_start_eV": {"r²SCAN": 0.65, "HSE06": 0.6, "DD-PBE0": 0.59, "HISS": 0.55}, "barrier_eV": {"r²SCAN": 0.94, "HSE06": 0.96, "DD-PBE0": 0.96, "HISS": 0.96, "HSE06, relaxed": 0.97}, "barrier's_range_across_methods": {"eV": 0.03, "percent_of_their_mean": 3}, "zero-point_change_eV": 0.01, "other_saddles_that_slow_it": [{"over_r²SCAN's_highest_eV": {"r²SCAN": -0.03, "HSE06": 0.01, "DD-PBE0": 0.02, "HISS": 0.13}, "imaginary_wavenumber_cm⁻¹": 736, "zero-point_change_eV": -0.11, "prefactor_THz": {"100 °C": 55.0, "250 °C": 25.0, "400 °C": 17.0}}], "rates": {"100 °C": {"prefactor_THz": 1.4, "log10_of_the_rate_per_second": {"r²SCAN": -0.5, "HSE06": -0.9, "DD-PBE0": -0.9, "HISS": -1.2, "HSE06, relaxed": -1.0}, "range_in_decades": 0.7, "H's_rate_over_D's": 0.9}, "250 °C": {"prefactor_THz": 1.8, "log10_of_the_rate_per_second": {"r²SCAN": 3.2, "HSE06": 2.9, "DD-PBE0": 2.9, "HISS": 2.6, "HSE06, relaxed": 2.9}, "range_in_decades": 0.6, "H's_rate_over_D's": 1.0}, "400 °C": {"prefactor_THz": 2.1, "log10_of_the_rate_per_second": {"r²SCAN": 5.3, "HSE06": 5.0, "DD-PBE0": 5.0, "HISS": 4.8, "HSE06, relaxed": 5.0}, "range_in_decades": 0.5, "H's_rate_over_D's": 1.0}}, "notes": ["At the end, relaxing in HSE06 led to another structure, with a move of 0.7 Å, so that has no value.", "Its rates, and H's over D's (in r²SCAN), count the other saddle given too, while the barrier and the prefactor beside them are those of r²SCAN's highest alone. A height over it is from single points at both saddles, as the search left them, with spin tested only at a narrow gap. Relaxed HSE06 takes HSE06's."]}, {"hop": "the proton moves to another O", "saddles_on_the_way": 1, "H_moves_Å": [3.16], "film's_change": {"furthest_move": "Zn by 1.18 Å", "move_over_0.5_Å": "1 Zn", "bonds_broken": "2 Zn–O", "bonds_made": "1 In–O and 1 Zn–O"}, "saddle": {"its_unstable_mode_moves_most": "H", "hydrogen": [{"nearest_O_Å": 1.179, "next_O_Å": 1.22, "between_those_O_Å": 2.38, "nearest_O's_metals": "Ga at 1.87 Å (4 O), Zn at 2.02 Å (4 O), In at 2.49 Å (6 O)", "Bader_charge_e": 0.59}], "atoms_within_3.5_Å_of_the_moving_H_xyz": "H 0.00 0.00 0.00; O 0.47 1.08 -0.04; O -0.52 -1.04 0.36; Zn 1.73 -0.13 -1.05; In -0.97 0.39 1.86; Ga -1.02 1.89 -0.83; O 1.01 -0.37 2.45; O -2.30 1.45 0.40; In 1.10 -2.41 1.29; O 2.57 -1.46 0.03; In -1.82 -2.22 -0.69; O 0.84 -1.13 -2.73; O -0.67 1.55 -2.58; Zn -0.88 -0.25 -3.28; O -2.43 -0.99 -2.29", "imaginary_wavenumber_cm⁻¹": 483}, "end": {"hydrogen_is": "a hydroxyl", "hydrogen": [{"nearest_O_Å": 0.971, "next_O_Å": 2.28, "between_those_O_Å": 2.7, "nearest_O's_metals": "In at 2.08 Å (5 O), In at 2.21 Å (6 O), In at 2.46 Å (6 O)", "Bader_charge_e": 0.58}]}, "end_over_the_start_eV": {"r²SCAN": 0.79, "HSE06": 0.86, "DD-PBE0": 0.86, "HISS": 0.91, "HSE06, relaxed": 0.86}, "barrier_eV": {"r²SCAN": 1.06, "HSE06": 1.1, "DD-PBE0": 1.11, "HISS": 1.18, "HSE06, relaxed": 1.1}, "barrier's_range_across_methods": {"eV": 0.12, "percent_of_their_mean": 11}, "zero-point_change_eV": -0.08, "rates": {"100 °C": {"prefactor_THz": 25.0, "log10_of_the_rate_per_second": {"r²SCAN": -0.9, "HSE06": -1.4, "DD-PBE0": -1.5, "HISS": -2.6, "HSE06, relaxed": -1.5}, "range_in_decades": 1.7, "H's_rate_over_D's": 2.5}, "250 °C": {"prefactor_THz": 13.0, "log10_of_the_rate_per_second": {"r²SCAN": 2.9, "HSE06": 2.6, "DD-PBE0": 2.5, "HISS": 1.7, "HSE06, relaxed": 2.5}, "range_in_decades": 1.2, "H's_rate_over_D's": 1.9}, "400 °C": {"prefactor_THz": 9.3, "log10_of_the_rate_per_second": {"r²SCAN": 5.0, "HSE06": 4.8, "DD-PBE0": 4.7, "HISS": 4.1, "HSE06, relaxed": 4.7}, "range_in_decades": 0.9, "H's_rate_over_D's": 1.7}}}, {"hop": "the proton moves to another O", "saddles_on_the_way": 1, "H_moves_Å": [2.9], "film's_change": {"furthest_move": "O by 0.47 Å", "bonds_made": "2 In–O"}, "saddle": {"its_unstable_mode_moves_most": "H", "hydrogen": [{"nearest_O_Å": 1.167, "next_O_Å": 1.33, "between_those_O_Å": 2.49, "nearest_O's_metals": "In at 2.17 Å (5 O), In at 2.29 Å (5 O), In at 2.36 Å (5 O), In at 2.64 Å (6 O)", "Bader_charge_e": 0.6}], "atoms_within_3.5_Å_of_the_moving_H_xyz": "H 0.00 0.00 0.00; O 0.11 -0.66 0.96; O -0.26 0.77 -1.05; In -2.17 -0.32 0.44; O -1.46 -1.64 -1.00; In 1.68 0.70 1.60; Zn 0.33 -0.73 -2.30; O 0.73 2.45 0.89; O 1.51 -2.05 -1.35; O -1.93 1.19 1.82; Ga -1.84 1.29 -1.96; O 2.98 0.57 0.01; In 0.08 -3.05 -0.15; In 1.72 2.63 -0.88; Zn -1.10 2.81 1.53; In 0.35 -1.89 2.87", "imaginary_wavenumber_cm⁻¹": 892}, "end": {"hydrogen_is": "a hydroxyl", "hydrogen": [{"nearest_O_Å": 0.992, "next_O_Å": 1.82, "between_those_O_Å": 2.8, "nearest_O's_metals": "In at 2.17 Å (5 O), In at 2.21 Å (5 O), In at 2.36 Å (6 O)", "Bader_charge_e": 0.6}]}, "end_over_the_start_eV": {"r²SCAN": 0.71, "HSE06": 0.81, "DD-PBE0": 0.81, "HISS": 0.93, "HSE06, relaxed": 0.81}, "barrier_eV": {"r²SCAN": 1.2, "HSE06": 1.28, "DD-PBE0": 1.29, "HISS": 1.42, "HSE06, relaxed": 1.29}, "barrier's_range_across_methods": {"eV": 0.23, "percent_of_their_mean": 17}, "zero-point_change_eV": -0.12, "rates": {"100 °C": {"prefactor_THz": 240.0, "log10_of_the_rate_per_second": {"r²SCAN": -1.8, "HSE06": -2.9, "DD-PBE0": -3.0, "HISS": -4.8, "HSE06, relaxed": -3.0}, "range_in_decades": 3.0, "H's_rate_over_D's": 3.6}, "250 °C": {"prefactor_THz": 79.0, "log10_of_the_rate_per_second": {"r²SCAN": 2.4, "HSE06": 1.6, "DD-PBE0": 1.5, "HISS": 0.2, "HSE06, relaxed": 1.5}, "range_in_decades": 2.2, "H's_rate_over_D's": 2.4}, "400 °C": {"prefactor_THz": 47.0, "log10_of_the_rate_per_second": {"r²SCAN": 4.7, "HSE06": 4.1, "DD-PBE0": 4.0, "HISS": 3.0, "HSE06, relaxed": 4.0}, "range_in_decades": 1.7, "H's_rate_over_D's": 2.0}}}]}, {"charge": "−1", "start": {"hydrogen_is": "H on metal", "hydrogen": [{"nearest_O_Å": 2.387, "its_metals": "Zn at 1.92 Å (4 O), In at 1.95 Å (5 O), In at 2.11 Å (5 O)", "Bader_charge_e": -0.47}]}, "search": "22 relaxations at neighbouring places, 19 NEBs and 18 saddles", "ionising": "It can give electrons to the conduction band, as it becomes a hydroxyl. In r²SCAN the lowest such way found has its top 0.74 eV over the start. That is only an upper bound, and has no rate, since the band lies well over its true edge at this k-point.", "hops": [{"hop": "H moves among the metals", "saddles_on_the_way": 2, "H_moves_Å": [3.06], "film's_change": {"furthest_move": "O by 1.43 Å", "move_over_0.5_Å": "5 O, 2 In and 1 Zn", "bonds_broken": "2 In–O and 1 Zn–O", "bonds_made": "3 In–O, 1 Ga–O and 1 Zn–O"}, "saddle": {"its_unstable_mode_moves_most": "H", "hydrogen": [{"nearest_O_Å": 2.031, "its_metals": "In at 1.75 Å (4 O), In at 2.26 Å (5 O)", "Bader_charge_e": -0.36}], "atoms_within_3.5_Å_of_the_moving_H_xyz": "H 0.00 0.00 0.00; In 0.56 1.33 0.99; O 0.08 -1.40 -1.46; In -1.07 0.53 -1.92; O -1.81 -0.84 1.12; O -0.69 2.32 -0.49; Zn -0.93 -2.32 0.03; In 2.07 -0.42 -1.47; O 2.48 0.95 0.14; O 0.87 0.91 -2.69; O -0.45 0.88 2.82; O 1.87 -1.25 2.25; Ga -3.26 -0.36 0.13; O -2.80 -0.79 -1.58", "imaginary_wavenumber_cm⁻¹": 108}, "end": {"hydrogen_is": "H on metal", "hydrogen": [{"nearest_O_Å": 2.301, "its_metals": "In at 1.80 Å (4 O), In at 2.06 Å (4 O)", "Bader_charge_e": -0.44}]}, "end_over_the_start_eV": {"r²SCAN": 0.39, "HSE06": 0.38, "DD-PBE0": 0.39, "HISS": 0.41, "HSE06, relaxed": 0.39}, "barrier_eV": {"r²SCAN": 0.63, "HSE06": 0.7, "DD-PBE0": 0.72, "HISS": 0.93, "HSE06, relaxed": 0.69}, "barrier's_range_across_methods": {"eV": 0.29, "percent_of_their_mean": 40}, "zero-point_change_eV": -0.08, "rates": {"100 °C": {"prefactor_THz": 110.0, "log10_of_the_rate_per_second": {"r²SCAN": 5.5, "HSE06": 4.6, "DD-PBE0": 4.3, "HISS": 1.5, "HSE06, relaxed": 4.7}, "range_in_decades": 4.0, "H's_rate_over_D's": 1.0}, "250 °C": {"prefactor_THz": 84.0, "log10_of_the_rate_per_second": {"r²SCAN": 7.8, "HSE06": 7.2, "DD-PBE0": 7.0, "HISS": 5.0, "HSE06, relaxed": 7.3}, "range_in_decades": 2.8, "H's_rate_over_D's": 1.0}, "400 °C": {"prefactor_THz": 77.0, "log10_of_the_rate_per_second": {"r²SCAN": 9.1, "HSE06": 8.7, "DD-PBE0": 8.5, "HISS": 6.9, "HSE06, relaxed": 8.7}, "range_in_decades": 2.2, "H's_rate_over_D's": 1.0}}}, {"hop": "H moves among the metals", "saddles_on_the_way": 2, "H_moves_Å": [3.55], "film's_change": {"furthest_move": "O by 0.84 Å", "move_over_0.5_Å": "4 O", "bonds_broken": "1 In–O and 1 Zn–O", "bonds_made": "1 Ga–O and 1 Zn–O"}, "saddle": {"its_unstable_mode_moves_most": "H", "hydrogen": [{"nearest_O_Å": 2.215, "its_metals": "In at 1.84 Å (5 O), Zn at 2.00 Å (4 O)", "Bader_charge_e": -0.43}], "atoms_within_3.5_Å_of_the_moving_H_xyz": "H 0.00 0.00 0.00; In 0.47 1.19 1.32; Zn -0.57 0.08 -1.91; O 0.57 -1.54 -1.48; O -1.52 0.54 1.86; O 2.29 1.01 0.18; O -1.54 1.72 -1.23; In -0.89 -2.48 -0.23; O -2.31 -0.93 -1.00; In 2.66 -0.91 -0.63; In -2.93 0.69 0.32; In -0.91 -1.17 2.86; O -0.38 3.13 0.76; O 0.86 -0.05 3.20; O 2.52 -1.78 1.36", "imaginary_wavenumber_cm⁻¹": 174}, "end": {"hydrogen_is": "H on metal", "hydrogen": [{"nearest_O_Å": 2.514, "its_metals": "In at 1.92 Å (5 O), In at 1.94 Å (5 O)", "Bader_charge_e": -0.44}]}, "end_over_the_start_eV": {"r²SCAN": 0.31, "HSE06": 0.5, "DD-PBE0": 0.51, "HISS": 0.73}, "barrier_eV": {"r²SCAN": 0.93, "HSE06": 1.02, "DD-PBE0": 1.03, "HISS": 1.13, "HSE06, relaxed": 1.01}, "barrier's_range_across_methods": {"eV": 0.19, "percent_of_their_mean": 19}, "zero-point_change_eV": -0.05, "rates": {"100 °C": {"prefactor_THz": 75.0, "log10_of_the_rate_per_second": {"r²SCAN": 1.3, "HSE06": 0.1, "DD-PBE0": -0.1, "HISS": -1.3, "HSE06, relaxed": 0.2}, "range_in_decades": 2.6, "H's_rate_over_D's": 1.2}, "250 °C": {"prefactor_THz": 65.0, "log10_of_the_rate_per_second": {"r²SCAN": 4.8, "HSE06": 4.0, "DD-PBE0": 3.9, "HISS": 3.0, "HSE06, relaxed": 4.1}, "range_in_decades": 1.9, "H's_rate_over_D's": 1.2}, "400 °C": {"prefactor_THz": 61.0, "log10_of_the_rate_per_second": {"r²SCAN": 6.8, "HSE06": 6.1, "DD-PBE0": 6.1, "HISS": 5.4, "HSE06, relaxed": 6.2}, "range_in_decades": 1.4, "H's_rate_over_D's": 1.1}}, "notes": ["At the end, relaxing in HSE06 led to another structure, with a move of 1.5 Å, so that has no value."]}]}], "note_on_the_runs": "A run of rough relaxations has up to four, with the time of all and the steps of the longest.", "run_times": ["rough r²SCAN relaxations of a search, in our DFT code, 10 runs (169 atoms): 225 to 569 s each on 8 vCPUs (AMD EPYC).", "rough r²SCAN bands, with their saddles and descents, in our DFT code, 44 runs (169 atoms): 122 to 2,122 s each on 8 vCPUs (AMD EPYC, Intel Xeon).", "r²SCAN saddle search and single point, in our DFT code, 6 runs (169 atoms): 315 to 1,224 s each on 8 vCPUs (AMD EPYC).", "single points in HSE06, DD-PBE0, HISS, with the search for lower states, in our DFT code, 10 runs (169 atoms): 37 to 48 s each on one H200.", "HSE06 saddle search and single point, in our DFT code, 5 runs (169 atoms): 30 to 41 s each on one H200.", "r²SCAN relaxation and single point, in our DFT code, 5 runs (169 atoms): 239 to 313 s each on 8 vCPUs (AMD EPYC).", "HSE06 relaxation and single point, in our DFT code, 5 runs (169 atoms): 22 to 36 s each on one H200.", "the whole cell's rough r²SCAN force constants, by finite differences, in our DFT code, 7 runs (169 atoms): 195 to 233 s each on one H200.", "the whole cell's rough r²SCAN force constants, by finite differences, in our DFT code (169 atoms): 196 s on one H100.", "single points in r²SCAN, HSE06, DD-PBE0, HISS, with the search for lower states, in our DFT code, 2 runs (169 atoms): 48 to 55 s each on one H100."]}